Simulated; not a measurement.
{"formula": "AcH(CN2)", "space_group": "P2_1/m", "property": "relaxed structure and formation energy", "method": {"name": "r²SCAN", "program": "dft", "known_error": "On compounds other than oxides and halides in our tests, it missed measured formation enthalpies by 0.06 eV per atom and volumes by 1.6% on average."}, "notes": ["A learned potential took the relaxation's first steps, and DFT finished it. No distortion of lower symmetry was looked for, except any that an order of spins or orbitals brings, so the crystal may be unstable against one.", "The values with spin–orbit coupling rest on a further run, with no atom moved. All the others leave it out.", "The hull is built from a list of measured and predicted phases of these elements, in the same method. Most of those were relaxed by a learned potential and then loosely by DFT, which in a few left the potential's cell as it was.", "The formation energy leaves out zero-point energy, which matters with so much hydrogen.", "A label such as N1 counts that element's sites, in the structure's order.", "The formation energy is relative to fcc Ac, graphite, N₂ molecules and H₂ molecules.", "Our list of phases has no other structure of this formula, so none was compared.", "Actinium has no stable isotope, so this crystal is radioactive.", "The gap in r²SCAN is typically 20 to 30% too narrow, by our tests."], "values": {"formation_energy_eV_per_atom": -0.89, "energy_above_hull_meV_per_atom": 0, "cohesive_energy_eV_per_atom": 5.5, "band_gap_eV": 3.9, "gap_is_direct": false, "least_direct_gap_eV": 3.99, "density_g_per_cm3": 6.16, "volume_Å3_per_atom": 14.46, "magnetic_order": "none", "formation_energy_with_spin_orbit_eV_per_atom": -0.888, "band_gap_with_spin_orbit_eV": 3.9, "least_direct_gap_with_spin_orbit_eV": 3.99, "dimensions_of_bonding": 3, "is_polar": false, "nearest_neighbours_Å": {"C–N": 1.23, "Ac–H": 2.44}, "neighbours": {"Ac": "3 H (1 at 2.44 and 2 at 2.52 Å) and 6 N (3 at 2.69, 2 at 2.85 and 1 at 2.87 Å)", "C": "2 N at 1.23 Å (178° apart)", "N1": "1 C at 1.23 Å and 3 Ac (1 at 2.69 and 2 at 2.85 Å)", "N2": "1 C at 1.23 Å and 3 Ac (2 at 2.69 and 1 at 2.87 Å)", "H": "3 Ac (1 at 2.44 and 2 at 2.52 Å)"}, "lowest_mixture_of_other_formulas": [{"formula": "Ac2(CN2)3", "space_group": "C2/m", "share_of_atoms": 0.733, "formation_energy_eV_per_atom": -0.928, "structure_is_by_analogy": true}, {"formula": "AcH3", "space_group": "Fm-3m", "share_of_atoms": 0.267, "formation_energy_eV_per_atom": -0.675, "structure_is_from": "the Materials Project"}], "energy_above_that_mixture_meV_per_atom": -29}, "structure": {"cell": {"a": 5.515, "b": 4.065, "c": 6.645, "beta": 104}, "sites": [["Ac", "2e", 0.1858, 0.25, 0.2997], ["C", "2e", 0.3315, 0.25, 0.8055], ["N", "2e", 0.1572, 0.25, 0.8905], ["N", "2e", 0.4996, 0.25, 0.713], ["H", "2e", 0.857, 0.25, 0.4883]], "relaxed_in": "r²SCAN", "before_relaxation": {"source": "a guess, made by putting other elements into another crystal's structure, and relaxing or resizing it with learned potentials", "space_group": "P2_1/m", "cell": {"a": 5.534, "b": 4.029, "c": 6.69, "beta": 103.88}, "sites": [["Ac", "2e", 0.1844, 0.25, 0.2966], ["C", "2e", 0.3323, 0.25, 0.8079], ["N", "2e", 0.1539, 0.25, 0.8869], ["N", "2e", 0.5025, 0.25, 0.7192], ["H", "2e", 0.8503, 0.25, 0.4874]]}}, "notes_on_the_results": {"notes": ["Through its 6 N and 3 H, Ac shares faces with 2 Ac, and edges with 6 Ac. That count leaves out C.", "The relaxed crystal is itself among the listed phases, one built by analogy with a form of LaCN₂Cl.", "No moments survive from a start with parallel spins.", "The band gap is indirect, from a point near k = (0.36, 0.03, −0.57) to a point near k = (0.5, 0.17, 0). The least direct gap lies at a point near k = (0.5, 0.17, 0). Here k is in the reciprocal axes of the conventional cell."]}, "run_times": {"relaxation_and_ground_state": ["The learned potential PET-MAD, first guess at the structure, which DFT may not use (10 atoms): 13 s on 4 vCPUs (Intel Xeon).", "r²SCAN single point, 3 runs (10 atoms): from 5 s (50 k-points) to 20 s (60 k-points, spin-polarised) on 4 vCPUs, summing to 37 s.", "r²SCAN relaxation (10 atoms, 60 k-points, 9 steps): 42 s on 4 vCPUs (AMD EPYC).", "r²SCAN single point with band energies, 3 runs (10 atoms, 60 k-points): from 5 s (bands at 23 k-points) to 14 s (bands at 135 k-points) on 4 vCPUs (AMD EPYC), summing to 28 s.", "r²SCAN+SOC single point with band energies (10 atoms, 50 k-points, bands at 15 k-points): 23 s on 16 vCPUs (Intel Xeon).", "Together these used 14 vCPU-minutes."]}}